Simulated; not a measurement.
{"formula": "CuInS2", "space_group": "I-42d", "property": "electric field gradients and quadrupole couplings", "method": {"name": "r²SCAN", "program": "dft", "known_error": "In our tests on 74 crystals, 83 quadrupole couplings of various elements lay typically 10% from the measured ones, and within 25% four times in five, though small ones can be far off."}, "notes": ["The gradients are for atoms at rest. Vzz is the tensor's principal value of largest size. A coupling is the size of eQVzz/h, for the isotope's tabulated quadrupole moment Q (Stone, IAEA, INDC(NDS)-0833, 2021).", "Spin–orbit coupling is left out, which can move the gradients at and beside In. In our tests it moved some heavy elements' by next to nothing, and Bi's in Bi₂Se₃ by over half.", "The remaining notes are on the crystal's structure and ground state.", "r²SCAN puts Cu's and Ag's filled d levels too high, so such a compound's gap is typically 0.6 to 1.1 eV too narrow, and can close."], "values": {"sites": {"Cu": {"Vzz_1e21_V_per_m2": 0.114, "asymmetry": 0.0, "Vzz_axis": "along c", "isotope": "63Cu", "quadrupole_coupling_size_MHz": 0.606, "highest_NQR_line_MHz": 0.303}, "In": {"Vzz_1e21_V_per_m2": 0.168, "asymmetry": 0.0, "isotope": "115In", "quadrupole_coupling_size_MHz": 3.13, "highest_NQR_line_MHz": 0.522}, "S": {"Vzz_1e21_V_per_m2": -6.48, "asymmetry": 0.56, "isotope": "33S", "quadrupole_coupling_size_MHz": 10.9, "highest_NQR_line_MHz": 5.72}}}, "structure": {"cell": {"a": 5.521, "c": 11.132}, "sites": [["Cu", "4a", 0, 0, 0], ["In", "4b", 0, 0, 0.5], ["S", "8d", 0.2217, 0.25, 0.125]], "relaxed_in": "r²SCAN", "starting_structure": "a measured one from the Crystallography Open Database"}, "ground_state": {"method": "r²SCAN", "program": "dft", "energy_above_hull_meV_per_atom": 0, "magnetic_order": "none"}, "notes_on_the_results": {"notes": ["By Löwdin's projections, Cu's d orbitals hold 9.81 electrons, and dxy + dx²−y² − (dxz + dyz)/2 − dz² is +0.01, with z along the axis of Vzz. These counts move charge from anions to cations, so they compare only between sites with like neighbours, and to about 0.03 electron. A positive imbalance makes Vzz more positive, but uneven p orbitals, which aren't counted, often outweigh it."]}, "run_times": {"this_property": ["r²SCAN single point with electric field gradients (8 atoms, 245 k-points): 7 s on 4 vCPUs (AMD EPYC).", "r²SCAN single point (8 atoms, 245 k-points): 9 s on 4 vCPUs (AMD EPYC).", "Together these used 64 vCPU-seconds."]}}